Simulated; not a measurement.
{"formula": "CaPt2AlSi", "space_group": "I-4m2", "property": "plasma frequency and Fermi velocity", "method": {"name": "r²SCAN", "program": "The DFT code and BoltzTraP2 26.3.1", "known_error": "In our tests on 28 metals, its plasma frequencies missed the measured ones by 13% in the median and were mostly too high, most of all in the magnets Fe and FeSn, at 1.7 and 2.6 times the measured."}, "notes": ["BoltzTraP2 interpolated the bands from 525 irreducible k-points. The sums over the Fermi surface are at 300 K, without spin–orbit coupling. The plasma frequency is Drude's, unscreened. All electrons are taken to have one mean free path λ, which isn't calculated. Correlations that make electrons heavier are left out."], "caution": "The crystal's structure or ground state is in some doubt; see the notes after the results.", "structure": {"cell": {"a": 4.106, "c": 10.823}, "sites": [["Ca", "2a", 0, 0, 0], ["Pt", "4e", 0, 0, 0.3741], ["Al", "2c", 0, 0.5, 0.25], ["Si", "2d", 0, 0.5, 0.75]], "relaxed_in": "r²SCAN", "starting_structure": "a calculated one from the Alexandria database"}, "values": {"plasma_frequency_eV": 5.92, "rms_fermi_velocity_1e5_m_per_s": 7.64, "resistivity_times_mean_free_path_1e-16_ohm_m2": 11.0, "lowest_plasma_frequency_eV": 4.16, "highest_plasma_frequency_eV": 6.63, "resistivity_times_mean_free_path_along_best_axis_1e-16_ohm_m2": 8.82, "resistivity_times_mean_free_path_along_worst_axis_1e-16_ohm_m2": 21.9}, "ground_state": {"method": "r²SCAN", "program": "dft", "energy_above_hull_meV_per_atom": 70, "magnetic_order": "none"}, "notes_on_the_results": {"notes": ["The plasma frequency is 6.63 eV in the ab plane and 4.16 along c, with a root mean square of 5.92. On their own k-mesh, these sums have 0.42 states per eV and atom at the Fermi level.", "The resistivity times λ is 8.82 × 10⁻¹⁶ Ω m² in the ab plane and 21.9 along c, with a harmonic mean of 11.0.", "The remaining notes are on the crystal's structure and ground state.", "Another structure of this formula, one from OQMD in space group P4/nmm, lies 69 meV per atom below the crystal."]}, "run_times": {"this_property": ["r²SCAN single point with band energies, 4 runs (5 atoms, 512 k-points): from 22 s (bands at 89 k-points) to 39 s (bands at 320 k-points) on 4 vCPUs (Intel Xeon), summing to 2.2 min.", "r²SCAN single point with band energies (5 atoms, 512 k-points, bands at 525 k-points): 9 s on 16 vCPUs (Intel Xeon).", "BoltzTraP2, band interpolation and Boltzmann transport, 3 runs (5 atoms, 5 bands): from 15 s (89 irreducible k-points) to 18 s (525 irreducible k-points) on 4 vCPUs (AMD EPYC), summing to 51 s.", "Together these used 14 vCPU-minutes."]}}